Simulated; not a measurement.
{"formula": "MnFeIr6", "space_group": "P4/mmm", "property": "electric field gradients and quadrupole couplings", "method": {"name": "r²SCAN", "program": "dft", "known_error": "These runs use the DFT code's usual PAW data, as the ground state did."}, "notes": ["The gradients are for atoms at rest. Vzz is the tensor's principal value of largest size. A coupling is the size of eQVzz/h, for the isotope's tabulated quadrupole moment Q (Stone, IAEA, INDC(NDS)-0833, 2021). A site's number counts its element's sites in the structure's order.", "Spin–orbit coupling is left out, which can move the gradients at and beside Ir. In our tests it moved some heavy elements' by next to nothing, and Bi's in Bi₂Se₃ by over half.", "The gradients are those of the magnetic state, whose order, uneven filling of the orbitals or slight distortion can give a site a gradient or an asymmetry that the structure's symmetry forbids. Where it makes a site's atoms differ, the largest is given. An NQR line leaves out the hyperfine field of that order, which would split it.", "The remaining notes are on the crystal's structure and ground state.", "r²SCAN puts the magnetic metals Cr, Fe and Co too low in energy beside many of their compounds, so one that has been made can seem unstable, most of all where that element is among its competing phases.", "r²SCAN can give a metal moments that are too large, or that the real one lacks, and can choose the wrong order."], "caution": "Some of these results are doubtful; see the notes after them.", "structure": {"cell": {"a": 3.816, "c": 7.617}, "sites": [["Mn", "1a", 0, 0, 0], ["Fe", "1b", 0, 0, 0.5], ["Ir", "1c", 0.5, 0.5, 0], ["Ir", "1d", 0.5, 0.5, 0.5], ["Ir", "4i", 0, 0.5, 0.2517]], "relaxed_in": "r²SCAN", "starting_structure": "a calculated one from the Alexandria database"}, "values": {"sites": {"Mn": {"Vzz_1e21_V_per_m2": -1.09, "asymmetry": 0.0, "isotope": "55Mn", "quadrupole_coupling_size_MHz": 8.68, "highest_NQR_line_MHz": 2.61}, "Fe": {"Vzz_1e21_V_per_m2": -0.6, "asymmetry": 0.0}, "Ir1": {"Vzz_1e21_V_per_m2": -6.58, "asymmetry": 0.0, "Vzz_axis": "along c", "isotope": "191Ir", "quadrupole_coupling_size_MHz": 130, "highest_NQR_line_MHz": 64.9}, "Ir2": {"Vzz_1e21_V_per_m2": -5.96, "asymmetry": 0.0, "Vzz_axis": "along c", "isotope": "191Ir", "quadrupole_coupling_size_MHz": 118, "highest_NQR_line_MHz": 58.8}, "Ir3": {"Vzz_1e21_V_per_m2": -4.97, "asymmetry": 0.28, "Vzz_axis": "at right angles to c", "isotope": "191Ir", "quadrupole_coupling_size_MHz": 98.0, "highest_NQR_line_MHz": 49.6}}}, "ground_state": {"method": "r²SCAN", "program": "dft", "energy_above_hull_meV_per_atom": 22, "magnetic_order": "ferrimagnetic"}, "notes_on_the_results": {"notes": ["By Löwdin's projections in the DFT code, Ir1's d orbitals hold 7.95 electrons, and dxy + dx²−y² − (dxz + dyz)/2 − dz² is +0.09, with z along the axis of Vzz; Ir2's d orbitals hold 7.96 electrons, and dxy + dx²−y² − (dxz + dyz)/2 − dz² is +0.11, with z along the axis of Vzz; Ir3's d orbitals hold 7.96 electrons, and dxy + dx²−y² − (dxz + dyz)/2 − dz² is +0.10, with z along the axis of Vzz. These counts move charge from anions to cations, so they compare only between sites with like neighbours, and to about 0.03 electron. A positive imbalance makes Vzz more positive, but uneven p orbitals, which aren't counted, often outweigh it.", "The gradient at Ir1, Ir2 and Ir3 is less sure than the known error says.", "At Mn and Fe, a coarser mesh of k-points may change the gradient by up to a quarter, or by 0.04 × 10²¹ V/m² where it is small."]}, "run_times": {"this_property": ["r²SCAN single point with electric field gradients (8 atoms, 3,584 k-points, spin-polarised): 1.9 min on 16 vCPUs (Intel Xeon).", "r²SCAN single point with electric field gradients on a coarser k-mesh as a check (8 atoms, 1,690 k-points, spin-polarised): 2.5 min on 4 vCPUs (Intel Xeon).", "r²SCAN single point (8 atoms, 810 k-points, spin-polarised): 83 s on 4 vCPUs (AMD EPYC).", "Together these used 45 vCPU-minutes."]}}